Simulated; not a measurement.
{"series": "Ni(Me-amd)2* + H* → Ni(Me-amd)* + HMe-amd* (HMe-amd is N,N'-dimethylacetamidine, C4H10N2) (Me-amd is N,N'-dimethylacetamidinate, C4H9N2) on NiSi(111)", "what_changes": "the layer that covers the face", "about": "These values are gathered from the members' own records, and the series may have further members that aren't given here. A pair of members is compared in the methods that have both. The methods disagree on it if two put it in opposite orders, each by more than any stated margin, and it's otherwise too close to tell if one is within that margin. Signs are counted likewise. A percentage is null where the mean size is within the margin. Agreement between methods doesn't show that they're right.", "quantities": [{"quantity": "the top above the reactants, in eV", "methods_and_checks": ["Plane-wave PAW DFT. rev-vdW-DF2 made the structures and vibrations, from starts that learned potentials proposed, and r²SCAN+rVV10, optB88-vdW and RPBE are single points on those structures. optB88-vdW is close kin to rev-vdW-DF2, so their agreement shows little. RPBE has no dispersion, so it binds large fragments too weakly, to the slab and to each other. A star marks what is adsorbed. Energies are electronic, with no zero-point energy unless they say so. PET-MAD ran with D3 dispersion. A covered cell keeps its whole layer, and no barrier to getting through that is counted. Against 15 barriers of small molecules on Ru, Rh, Ir and NiAl, derived from measurements (three are those of functionals that match molecular beams, one of them RPBE), the mean absolute error was 0.41 eV (46% of the mean size) in rev-vdW-DF2, 0.50 (55%) in r²SCAN+rVV10, 0.35 (39%) in optB88-vdW and 0.16 (18%) in RPBE. On average rev-vdW-DF2 put the 7 from the gas 0.56 eV (77%) too low, the 5 splittings on the surface 0.29 eV (31%) too low and the 3 recombinations 0.28 eV (22%) too high. In rev-vdW-DF2, 29 differences between them of over 0.2 eV (0.87 on average) were 58% off, and 86% had the right sign. So rev-vdW-DF2 missed our pass mark (0.2 eV and 25%, with differences under 50% off and 85% right in sign). RPBE met it. Trends between faces are barely tested. No measured case had a halogen, a precursor or a large ligand, or was on Mo or a silicide. That check is of clean faces. Among spectators only two values were checked, water's binding among O on Ru and CO's barrier to burning among O on Rh (with 0.44 of a layer, against the measured 0.5), and the mean absolute error was 0.18 eV (20% of the mean size) in rev-vdW-DF2, 0.33 (37%) in r²SCAN+rVV10, 0.18 (21%) in optB88-vdW and 0.27 (30%) in RPBE. These are too few for a pass."], "members": [{"member": "none", "rev-vdW-DF2": 1.67, "r²SCAN+rVV10": 1.92, "optB88-vdW": 1.73, "RPBE": 1.53}, {"member": "H*, 4 in the cell, or 2.6 a nm²", "note": "Its own record lists doubts. ", "rev-vdW-DF2": 1.14, "r²SCAN+rVV10": 1.28, "optB88-vdW": 1.25, "RPBE": 1.13}], "agreement": {"margin": 0.05, "all methods but RPBE": {"on_each_member's_sign": {"agree": 2, "disagree": 0}, "on_each_pair's_order": {"agree": 1, "disagree": 0}}, "all methods": {"on_each_member's_sign": {"agree": 2, "disagree": 0}, "on_each_pair's_order": {"agree": 1, "disagree": 0}}, "r²SCAN+rVV10 against rev-vdW-DF2": {"on_each_member's_sign": {"agree": 2, "disagree": 0}, "on_each_pair's_order": {"agree": 1, "disagree": 0}, "mean_difference": 0.195, "mean_absolute_difference_as_percent_of_the_mean_size": 13.9, "mean_absolute_difference_in_changes_between_members_as_percent_of_their_mean_size": 20.8}, "optB88-vdW against rev-vdW-DF2": {"on_each_member's_sign": {"agree": 2, "disagree": 0}, "on_each_pair's_order": {"agree": 1, "disagree": 0}, "mean_difference": 0.085, "mean_absolute_difference_as_percent_of_the_mean_size": 6.0, "mean_absolute_difference_in_changes_between_members_as_percent_of_their_mean_size": 9.4}, "RPBE against rev-vdW-DF2": {"on_each_member's_sign": {"agree": 2, "disagree": 0}, "on_each_pair's_order": {"agree": 1, "disagree": 0}, "mean_difference": -0.075, "mean_absolute_difference_as_percent_of_the_mean_size": 5.3, "mean_absolute_difference_in_changes_between_members_as_percent_of_their_mean_size": 24.5}}}]}